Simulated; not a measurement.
{"material": "amorphous In₇₂Mg₂₈ oxide", "family": "amorphous oxide semiconductors", "design": {"base": "In", "second": "Mg", "second_percent": 28, "third": null, "third_percent": 0, "fourth": null, "fourth_percent": 0}, "nominal_atomic_percent": {"In": 30.51, "Mg": 11.86, "O": 57.63}, "method": "One cell of this glass, which learned potentials quenched from the melt and DFT then relaxed. One cell's values scatter about the glass's. Springs kept the hot anions from pairing. So fast a quench leaves more disorder than a real glass has, and the composition may really crystallise or unmix. VASP then calculated the cells in r²SCAN+rVV10 at one k-point, without spin. A cell counts as relaxed if no force is over 0.15 eV/Å. A learned potential proposes how the ions follow a strain or a field, and directions in which it slides are pinned. That can leave one cell's modulus a fifth too high. The moduli are Voigt's averages, an upper bound. Neighbours are counted within 1.32 times the cation's usual distance to its three nearest anions, and their means are over the cations. The mean bond length averages each kind of bond's median. The formation energy is from the elements' crystals and molecules, whose runs had their own cutoff and k-meshes, with no correction. The electrons' responses are plain r²SCAN's. ε∞ is from our DFT code, by perturbation theory on a 3×3×3 mesh, with the cells as VASP had relaxed them. The ions' part of κ is VASP's, with Born charges from a finite field at one k-point. The spectrum is VASP's, of independent electrons on a 3×3×3 mesh, with the empty bands raised by HSE06's shift. Tauc's line is fitted where α is 30,000 to 200,000 per cm, and no gap is given where it ends well below the cells' lowest transitions. The index is at 633 nm, from our DFT code's ε∞, with that spectrum's dispersion.", "check_against_measurements": {"summary": "Against measurements on dense films and bulk glasses of oxides and oxynitrides, this method's mean error, and its root-mean-square error in a change, were: density 1% low and 5% (45 cases); Young's modulus 18% low and 21% (29 cases); index 1% high and 3% (34 cases); dielectric constant κ 3% low and 37% (76 cases); Tauc gap 13% low and 23% (31 cases, and 1 with no value). Over amorphous materials of all sorts, they were 1% high and 2% for 50 bond lengths, and 1% high and 13% for 53 coordination numbers. No formation energy or thermal conductivity was compared. Those cases had ε∞ from VASP's finite field at one k-point, so the index and κ with our DFT code's ε∞ haven't been compared with measurements.", "properties": {"density": {"bar": "met", "least_change_taken_as_resolved": "12%"}, "Young's modulus": {"bar": "missed, with an error in a change of 21% (23% among films), against a bar of 11% and 64% for predicting no change", "least_change_taken_as_resolved": "26%"}, "refractive index": {"bar": "missed, with an error in a change of 4.1% among films, against a bar of 3.5% and 19% for predicting no change", "least_change_taken_as_resolved": "7%"}, "dielectric constant κ": {"bar": "missed, with an error in a change of 37% (45% among films), against a bar of 15% and 90% for predicting no change", "least_change_taken_as_resolved": "57%"}, "mean bond length": {"bar": "missed, with an error in a change of 2.7% among films, against a bar of 2% and 22% for predicting no change", "least_change_taken_as_resolved": "4%"}, "mean coordination number": {"bar": "missed, with an error in a change of 13% (15% among films), against a bar of 10% and 69% for predicting no change", "least_change_taken_as_resolved": "17%"}}}, "atoms_in_the_cell": {"In": 30, "Mg": 12, "O": 57}, "density_g_per_cm3": 6.089, "youngs_modulus_gpa": 117.64, "mean_coordination": 5.31, "mean_bond_length_angstrom": 2.128, "formation_energy_ev_per_atom": -2.044, "static_dielectric_constant": 14.331, "refractive_index": 2.102, "bulk_modulus_gpa": 107.417, "shear_modulus_gpa": 44.646, "electronic_dielectric_constant": 4.161, "hse06_gap_between_levels_at_gamma_ev": 2.17, "failures": [], "structure_from_the_learned_potential": {"cubic_cell_side_angstrom": 10.835, "positions_angstrom": {"In": [[3.282, 9.169, 4.75], [7.293, 9.443, 3.66], [6.764, 1.735, 4.233], [3.517, 7.23, 7.087], [1.961, 8.291, 1.324], [10.094, 6.49, 0.42], [5.239, 4.472, 7.782], [4.504, 6.432, 2.321], [1.291, 0.639, 6.111], [6.142, 6.495, 5.223], [8.46, 6.999, 8.059], [9.623, 9.882, 0.515], [0.842, 8.741, 8.534], [1.75, 0.489, 0.308], [2.078, 2.913, 8.763], [10.124, 1.083, 8.908], [1.437, 6.401, 3.894], [4.68, 1.451, 6.67], [3.327, 3.969, 5.058], [7.141, 1.696, 8.74], [9.896, 2.875, 0.96], [7.247, 7.609, 0.963], [10.534, 0.027, 3.326], [2.114, 5.762, 9.947], [10.766, 3.269, 4.898], [7.427, 4.473, 10.54], [3.15, 1.133, 3.597], [4.389, 2.363, 0.027], [1.834, 3.82, 1.654], [4.266, 10.144, 9.5]], "Mg": [[9.048, 10.708, 6.063], [7.403, 9.498, 9.317], [10.089, 4.161, 8.649], [9.374, 7.429, 3.358], [7.586, 4.607, 2.835], [4.779, 7.092, 10.134], [10.721, 8.375, 5.762], [0.253, 5.71, 6.56], [5.046, 10.14, 1.676], [7.926, 3.888, 6.271], [6.214, 9.596, 6.652], [7.469, 1.155, 1.039]], "O": [[5.881, 5.398, 3.426], [9.541, 9.455, 4.506], [6.092, 5.984, 0.246], [7.646, 7.577, 4.457], [4.034, 5.988, 8.707], [9.776, 4.21, 6.647], [0.671, 10.003, 1.6], [5.898, 3.319, 9.595], [7.052, 5.607, 7.043], [8.544, 6.05, 1.811], [7.916, 3.426, 4.38], [4.38, 10.379, 3.488], [8.704, 8.172, 10.268], [10.427, 6.67, 4.822], [5.745, 8.319, 2.206], [1.616, 10.485, 4.184], [7.75, 3.22, 1.356], [10.194, 1.267, 5.016], [8.924, 5.572, 9.525], [2.984, 8.644, 8.603], [5.695, 0.127, 8.082], [7.703, 8.8, 7.543], [1.958, 7.782, 5.817], [4.402, 5.51, 6.002], [1.431, 4.82, 5.312], [0.565, 2.088, 10.464], [0.09, 3.36, 2.758], [4.737, 2.297, 4.634], [7.058, 10.794, 5.361], [0.246, 10.285, 9.815], [1.987, 2.318, 4.839], [0.682, 1.975, 7.615], [1.128, 4.833, 8.366], [4.971, 8.253, 5.913], [6.78, 0.387, 2.66], [2.988, 3.873, 10.567], [5.771, 8.742, 10.06], [2.963, 4.912, 3.025], [2.976, 7.711, 3.188], [3.28, 9.842, 0.59], [0.391, 4.714, 0.327], [9.451, 0.906, 1.687], [3.326, 6.762, 0.583], [0.081, 9.971, 6.956], [0.344, 7.168, 2.185], [3.143, 1.158, 9.553], [0.899, 7.492, 10.288], [6.403, 2.792, 6.97], [2.866, 1.915, 1.661], [3.616, 3.146, 7.303], [3.319, 10.794, 6.304], [10.455, 7.308, 7.526], [8.609, 8.868, 2.046], [8.637, 1.034, 7.529], [8.881, 2.908, 9.651], [5.585, 0.763, 0.286], [8.167, 0.244, 10.18]]}}, "structure_relaxed_by_dft": {"cubic_cell_side_angstrom": 10.823, "positions_angstrom": {"In": [[3.27, 9.157, 4.751], [7.278, 9.425, 3.658], [6.765, 1.738, 4.23], [3.508, 7.209, 7.076], [1.964, 8.287, 1.325], [10.085, 6.491, 0.41], [5.229, 4.463, 7.774], [4.505, 6.424, 2.315], [1.279, 0.642, 6.107], [6.126, 6.484, 5.215], [8.449, 6.991, 8.04], [9.623, 9.87, 0.515], [0.844, 8.735, 8.517], [1.756, 0.487, 0.305], [2.083, 2.911, 8.75], [10.11, 1.084, 8.905], [1.437, 6.388, 3.884], [4.677, 1.444, 6.655], [3.315, 3.957, 5.051], [7.124, 1.696, 8.734], [9.879, 2.878, 0.962], [7.234, 7.607, 0.949], [10.512, 0.032, 3.326], [2.116, 5.762, 9.935], [10.729, 3.269, 4.887], [7.413, 4.475, 10.539], [3.137, 1.13, 3.591], [4.391, 2.362, 0.031], [1.839, 3.815, 1.642], [4.266, 10.124, 9.489]], "Mg": [[9.027, 10.695, 6.062], [7.405, 9.491, 9.299], [10.078, 4.163, 8.642], [9.363, 7.42, 3.348], [7.577, 4.6, 2.833], [4.775, 7.075, 10.122], [10.698, 8.366, 5.753], [0.262, 5.706, 6.56], [5.044, 10.142, 1.687], [7.913, 3.894, 6.267], [6.199, 9.584, 6.647], [7.463, 1.155, 1.041]], "O": [[5.871, 5.377, 3.423], [9.517, 9.44, 4.501], [6.066, 5.968, 0.269], [7.638, 7.549, 4.441], [4.033, 5.978, 8.698], [9.762, 4.216, 6.651], [0.68, 9.996, 1.605], [5.892, 3.317, 9.582], [7.034, 5.604, 7.04], [8.526, 6.03, 1.787], [7.942, 3.423, 4.376], [4.374, 10.366, 3.493], [8.705, 8.167, 10.247], [10.413, 6.662, 4.815], [5.736, 8.313, 2.204], [1.602, 10.46, 4.187], [7.729, 3.21, 1.364], [10.163, 1.266, 5.015], [8.905, 5.568, 9.512], [2.984, 8.63, 8.587], [5.69, 0.122, 8.076], [7.708, 8.803, 7.52], [1.946, 7.767, 5.819], [4.393, 5.5, 5.991], [1.424, 4.811, 5.303], [0.576, 2.094, 10.466], [0.097, 3.351, 2.752], [4.737, 2.298, 4.619], [7.04, 10.785, 5.36], [0.261, 10.278, 9.803], [1.974, 2.31, 4.834], [0.678, 1.975, 7.611], [1.131, 4.834, 8.353], [4.965, 8.24, 5.907], [6.77, 0.388, 2.657], [2.994, 3.877, 10.554], [5.782, 8.715, 10.038], [2.97, 4.902, 3.015], [2.979, 7.7, 3.191], [3.291, 9.831, 0.592], [0.386, 4.713, 0.324], [9.44, 0.908, 1.684], [3.321, 6.759, 0.585], [0.064, 9.962, 6.95], [0.343, 7.158, 2.18], [3.155, 1.16, 9.538], [0.902, 7.495, 10.274], [6.395, 2.788, 6.952], [2.871, 1.91, 1.654], [3.612, 3.139, 7.288], [3.31, 10.779, 6.302], [10.443, 7.3, 7.517], [8.596, 8.856, 2.038], [8.621, 1.031, 7.526], [8.876, 2.907, 9.653], [5.591, 0.757, 0.276], [8.168, 0.244, 10.17]]}}, "run_times": ["melt and quench on the learned potential PET-MAD-S 1.6, 6 runs (97 to 99 atoms): 2,292 to 5,435 s each on 16 vCPUs (AMD EPYC, Intel Xeon).", "r²SCAN response to a field in our DFT code, 4 runs (97 to 99 atoms): 25 to 31 s each on one H100."]}